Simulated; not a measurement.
{"formula": "CuAg3", "space_group": "C2/m", "property": "orbital make-up of the electronic states", "method": {"name": "r²SCAN, with Löwdin's projections of the states", "program": "our DFT code", "known_error": "In our tests on 61 crystals, our DFT code and VASP agreed within 0.05 eV on a centre and 1 point on a share nine times in ten, but another choice of orbitals often changes a share by 10 to 60% of itself, and typically moves a centre by 0.1 eV, or by 0.3 for an early metal's d and 0.7 for a metal's p."}, "notes": ["Our DFT code projects the states on free atoms' orbitals, made orthogonal by Löwdin's method, and our own script averages over energy, so counts and shares are approximate.", "A shell's centre is the mean energy of the middle 80% of its filled states, over all its element's atoms, and its marks are the means around their 10% and 90% points. Its count includes its share of the bonds, so a formally empty shell has one too.", "Energies are from the Fermi level, and states are counted down to −12 eV. A shell may have gaps between its marks, so its centre is a mean and needn't be a level. Weight in a distant band can pull a mark far out, and the centre too.", "Densities of states are of both spins, and are converged to about 5%, except beside narrow peaks and in dips. Those at the Fermi level are averaged over about 0.1 eV, so beside a steep edge they take in its tail."], "caution": "Some of these results are doubtful; see the notes after them.", "structure": {"cell": {"a": 9.554, "b": 2.866, "c": 9.552, "beta": 104.38}, "sites": [["Cu", "4i", 0.1474, 0, 0.4395], ["Ag", "4i", 0.1193, 0, 0.9311], ["Ag", "4i", 0.3581, 0, 0.7987], ["Ag", "4i", 0.4034, 0, 0.3418]], "relaxed_in": "r²SCAN", "starting_structure": "a calculated one from the Open Quantum Materials Database"}, "values": {"filled_shells": {"Cu 3d": {"electrons_per_atom": 9.8, "centre_eV": -2.59, "lower_mark_eV": -4.2, "upper_mark_eV": -1.9}, "Ag 4d": {"electrons_per_atom": 9.9, "centre_eV": -4.86, "lower_mark_eV": -6.2, "upper_mark_eV": -3.3}}, "states_at_the_fermi_level_per_eV_per_atom": 0.27, "mean_states_per_eV_per_atom_in_ranges_from_the_fermi_level": {"−1.5 to 0 eV": 0.27, "−0.3 to 0 eV": 0.28, "0 to 0.3 eV": 0.26, "0 to 1.5 eV": 0.26}, "shares_at_the_fermi_level_percent": {"Ag 4d": 11, "Cu 3d": 8, "the rest": 81}, "states_at_the_fermi_level_per_eV_per_atom_of_its_element": {"Cu 3d": 0.088, "Ag 4d": 0.04}}, "ground_state": {"method": "r²SCAN", "program": "our DFT code", "energy_above_hull_meV_per_atom": 57, "magnetic_order": "none"}, "notes_on_the_results": {"notes": ["Within 1.5 eV of the Fermi level the density of states, per eV and atom and averaged over about 0.1 eV, is highest (0.31) at the lower end of that range. Within 1.5 eV of the Fermi level it is lowest (0.24) at the upper end of that range.", "The rest of the states lies in shells that aren't named, such as most elements' outer s, or in no orbital, as between the atoms. At the Fermi level it is so large that the named shells are a poor description. Most metals' empty p shells aren't projected on, so their neighbours' counts and shares take in part of that weight.", "The remaining notes are on the crystal's structure and ground state.", "Another structure of this formula, one from OQMD in space group P4/nmm, lies 14 meV per atom below the crystal."]}, "run_times": {"this_property": ["Our DFT code, r²SCAN single point with density of states (8 atoms, 676 k-points, 4,032-point k-mesh for the density of states): 68 s on 16 vCPUs (Intel Xeon)."]}}